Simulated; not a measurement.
{"formula": "Mg2AgAu4In", "space_group": "R-3m", "property": "orbital make-up of the electronic states", "method": {"name": "r²SCAN, with Löwdin's projections of the states", "program": "our DFT code", "known_error": "In our tests on 61 crystals, our DFT code and VASP agreed within 0.05 eV on a centre and 1 point on a share nine times in ten, but another choice of orbitals often changes a share by 10 to 60% of itself, and typically moves a centre by 0.1 eV, or by 0.3 for an early metal's d and 0.7 for a metal's p."}, "notes": ["Our DFT code projects the states on free atoms' orbitals, made orthogonal by Löwdin's method, and our own script averages over energy, so counts and shares are approximate.", "A shell's centre is the mean energy of the middle 80% of its filled states, over all its element's atoms, and its marks are the means around their 10% and 90% points. Its count includes its share of the bonds, so a formally empty shell has one too.", "Energies are from the Fermi level, and states are counted down to −12 eV, or −17 for In 5s and In 5p. A shell may have gaps between its marks, so its centre is a mean and needn't be a level. Weight in a distant band can pull a mark far out, and the centre too.", "Densities of states are of both spins, and are converged to about 5%, except beside narrow peaks and in dips. Those at the Fermi level are averaged over about 0.1 eV, so beside a steep edge they take in its tail.", "These states are calculated without spin–orbit coupling, which would split Au 5d and In 5p."], "caution": "Some of these results are doubtful; see the notes after them.", "values": {"filled_shells": {"Ag 4d": {"electrons_per_atom": 9.9, "centre_eV": -4.8, "lower_mark_eV": -6.3, "upper_mark_eV": -3.4}, "Au 5d": {"electrons_per_atom": 9.8, "centre_eV": -4.92, "lower_mark_eV": -6.2, "upper_mark_eV": -3.5}, "In 5s": {"electrons_per_atom": 1.4, "centre_eV": -6.28, "lower_mark_eV": -9.2, "upper_mark_eV": -1.3}, "In 5p": {"electrons_per_atom": 2.9, "centre_eV": -3.87, "lower_mark_eV": -7.2, "upper_mark_eV": -0.6}}, "states_at_the_fermi_level_per_eV_per_atom": 0.25, "mean_states_per_eV_per_atom_in_ranges_from_the_fermi_level": {"−1.5 to 0 eV": 0.27, "−0.3 to 0 eV": 0.24, "0 to 0.3 eV": 0.25, "0 to 1.5 eV": 0.25}, "shares_at_the_fermi_level_percent": {"In 5p": 20, "Au 5d": 11, "In 5s": 5, "Ag 4d": 2, "the rest": 62}, "states_at_the_fermi_level_per_eV_per_atom_of_its_element": {"Ag 4d": 0.041, "Au 5d": 0.054, "In 5s": 0.099, "In 5p": 0.4}}, "structure": {"cell": {"a": 4.663, "c": 22.957}, "sites": [["Mg", "6c", 0, 0, 0.2538], ["Ag", "3a", 0, 0, 0], ["Au", "6c", 0, 0, 0.1248], ["Au", "6c", 0, 0, 0.3755], ["In", "3b", 0, 0, 0.5]], "relaxed_in": "r²SCAN", "starting_structure": "a calculated one from the Alexandria database"}, "ground_state": {"method": "r²SCAN", "program": "our DFT code", "energy_above_hull_meV_per_atom": 20, "magnetic_order": "none"}, "notes_on_the_results": {"notes": ["Within 1.5 eV of the Fermi level the density of states, per eV and atom and averaged over about 0.1 eV, is highest (0.29) at the lower end of that range. Within 1.5 eV of the Fermi level it is lowest (0.24) at +1.00 eV.", "The rest of the states lies in shells that aren't named, such as most elements' outer s, or in no orbital, as between the atoms. At the Fermi level it is so large that the named shells are a poor description. Most metals' empty p shells aren't projected on, so their neighbours' counts and shares take in part of that weight."]}, "run_times": {"this_property": ["Our DFT code, r²SCAN single point with density of states (8 atoms, 9×9×9 k-mesh, 17×17×17 k-mesh for the density of states): 26 s on 16 vCPUs (AMD EPYC)."]}}